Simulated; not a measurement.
{"formula": "Y2Rh2Sn", "space_group": "C2/c", "property": "Bader charges", "method": {"name": "r²SCAN, with Bader's analysis of the density", "program": "our DFT code", "known_error": "In our tests on over 100 crystals, our DFT code's and VASP's mean charges of an element differed by 0.01 e in the median, and by about 0.3 e at most, in perchlorates, where our DFT code's match a calculation with all the electrons."}, "notes": ["A Bader charge is not an oxidation state: in a salt it's usually smaller, and in an alloy it also counts how the atoms share the space.", "Our own script averages the atoms' charges, and gives any maximum of the density on a bond between two like atoms of a non-metal or metalloid to those atoms.", "Electrons between the atoms, as in an electride, count as an atom's unless the density has a maximum there.", "The values leave out spin–orbit coupling."], "values": {"mean_charges_e": {"Y": 1.65, "Rh": -1.43, "Sn": -0.43}, "mean_basin_volumes_Å3": {"Y": 16.0, "Rh": 24.6, "Sn": 25.4}}, "structure": {"cell": {"a": 10.088, "b": 5.47, "c": 7.995, "beta": 105.08}, "sites": [["Y", "8f", 0.1479, 0.1592, 0.1489], ["Rh", "8f", 0.1366, 0.3598, 0.502], ["Sn", "4e", 0, 0.6628, 0.25]], "relaxed_in": "r²SCAN", "starting_structure": "a calculated one from the Alexandria database"}, "ground_state": {"method": "r²SCAN", "program": "our DFT code", "energy_above_hull_meV_per_atom": 11, "magnetic_order": "none"}, "run_times": {"this_property": ["Our DFT code, r²SCAN single point with Bader charges (10 atoms, 405 k-points): 15 s on 16 vCPUs (AMD EPYC)."]}}